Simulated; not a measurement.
{"formula": "Rh2NiSb", "space_group": "Pmmn", "property": "electric field gradients and quadrupole couplings", "method": {"name": "r²SCAN", "program": "our DFT code", "known_error": "In our tests on 74 crystals, none a known magnet or with a U, 83 quadrupole couplings lay typically 10% from the measured ones, but small ones can be far off, and in four salts with nearly degenerate d orbitals Fe's Mössbauer splittings were mostly 1.6 to 3 times too large."}, "notes": ["The gradients are for atoms at rest. Vzz is the tensor's principal value of largest size. A coupling is the size of eQVzz/h, for the isotope's tabulated quadrupole moment Q (Stone, IAEA, INDC(NDS)-0833, 2021).", "Spin–orbit coupling is left out, which can move the gradients at and beside Sb. In our tests it moved some heavy elements' by next to nothing, and Bi's in Bi₂Se₃ by over half.", "The gradient at Ni is less sure than the known error says. In our repeats of gradients over 0.3 × 10²¹ V/m² that passed our other checks, our DFT code's and VASP's sizes differed by over a quarter at 17 of 48 sites of Ni and 12 of 44 of Ir, against 4% of all others.", "The gradients are those of the magnetic state, whose order, uneven filling of the orbitals or slight distortion can give a site a gradient or an asymmetry that the structure's symmetry forbids. Where it makes a site's atoms differ, the largest is given. An NQR line leaves out the hyperfine field of that order, which would split it.", "The remaining notes are on the crystal's structure and ground state.", "r²SCAN can give a metal moments that are too large, or that the real one lacks, and can choose the wrong order."], "caution": "Some of these results are doubtful; see the notes after them.", "values": {"sites": {"Rh": {"Vzz_1e21_V_per_m2": -1.45, "asymmetry": 0.76}, "Ni": {"Vzz_1e21_V_per_m2": -3.45, "asymmetry": 0.0, "isotope": "61Ni", "quadrupole_coupling_size_MHz": 13.5, "highest_NQR_line_MHz": 6.77}, "Sb": {"Vzz_1e21_V_per_m2": 3.14, "asymmetry": 0.39, "Vzz_axis": "along b (towards a neighbouring Ni)", "isotope": "121Sb", "quadrupole_coupling_size_MHz": 41.2, "highest_NQR_line_MHz": 12.0}}}, "structure": {"origin_choice": 2, "cell": {"a": 4.425, "b": 5.716, "c": 4.565}, "sites": [["Rh", "4e", 0.25, 0.5035, 0.2049], ["Ni", "2a", 0.25, 0.25, 0.7138], ["Sb", "2b", 0.25, 0.75, 0.7035]], "relaxed_in": "r²SCAN", "starting_structure": "a calculated one from the Alexandria database"}, "ground_state": {"method": "r²SCAN", "program": "our DFT code", "energy_above_hull_meV_per_atom": 53, "magnetic_order": "ferromagnetic", "kind_of_order_is_decided_in_this_method": false}, "notes_on_the_results": {"notes": ["By Löwdin's projections, Sb's p orbital along the axis of Vzz holds 1.11 electrons, and the two across it 1.13 each on average. These counts move charge from anions to cations, so they compare only between sites with like neighbours, and to about 0.03 electron. In our tests an imbalance of under 0.2 electron followed the gradient poorly.", "At Rh and Ni, a coarser mesh of k-points may change the gradient by up to a quarter, or by 0.04 × 10²¹ V/m² where it is small.", "The remaining notes are on the crystal's structure and ground state.", "Another structure of this formula, one from Alexandria in space group I4/mmm, lies 29 meV per atom below the crystal.", "The magnetic order is undecided, since the lowest states are too close to rank with confidence."]}, "run_times": {"this_property": ["Our DFT code, r²SCAN single point with electric field gradients, 2 runs (8 atoms, spin-polarised): 51 s (1,600 k-points) and 3.5 min (3,380 k-points) on 16 vCPUs.", "Our DFT code, r²SCAN single point (8 atoms, 756 k-points, spin-polarised): 98 s on 16 vCPUs (Intel Xeon).", "Together these used 95 vCPU-minutes."]}}